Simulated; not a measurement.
{"formula": "Cs2SeO3", "space_group": "P-3m1", "property": "band gap under pressure", "method": {"name": "r²SCAN, from cells of slightly less and more volume with the shape and atoms relaxed, at 0 K", "program": "dft", "known_error": "In our tests of r²SCAN on nine mostly stiff crystals without moments, the gap's dE/d ln V was on average 1.0 eV from the measured one and its dE/dP 7 meV per GPa, though a soft crystal's error per GPa can be many times that."}, "notes": ["The remaining notes are on the crystal's structure and ground state.", "The gap in r²SCAN is typically 20 to 30% too narrow, by our tests."], "caution": "Some of these results are doubtful; see the notes after them.", "values": {"gap_slope_with_pressure_meV_per_GPa": -3.8, "gap_slope_with_log_volume_eV": 0.08, "least_direct_gap_slope_with_log_volume_eV": -0.95, "hydrostatic_bulk_modulus_GPa": 22.1}, "structure": {"cell": {"a": 6.631, "c": 7.916}, "sites": [["Cs", "1a", 0, 0, 0], ["Cs", "1b", 0, 0, 0.5], ["Cs", "2d", "1/3", "2/3", 0.1534], ["Se", "2d", "1/3", "2/3", 0.6804], ["O", "6i", 0.1996, 0.8004, 0.7715]], "relaxed_in": "r²SCAN", "starting_structure": "a calculated one from the Open Quantum Materials Database"}, "ground_state": {"method": "r²SCAN", "program": "dft", "energy_above_hull_meV_per_atom": 0, "band_gap_eV": 4.63, "magnetic_order": "none"}, "notes_on_the_results": {"notes": ["With 2% less and more volume (steps of 0.02 in ln V), and the shape and atoms relaxed, the pressure changes by +0.47 and −0.41 GPa, which is a bulk modulus of 22.1 GPa. Each 1% of volume changes a by 0.25% and c by 0.51%.", "The r²SCAN gap changes by −3 meV when squeezed and by +1 meV when stretched, so dE/d ln V is 0.08 eV and dE/dP is −3.8 meV per GPa. The two sides differ, so that slope is rough.", "The least direct gap changes by +17 meV when squeezed and by −20 meV when stretched, so its dE/d ln V is −0.95 eV and its dE/dP is 42.8 meV per GPa.", "A slope of under 1 eV in the volume is within the method's error, so even its sign is unsure.", "The remaining notes are on the crystal's structure and ground state.", "The crystal's relaxation began in space group P-3 with 12 atoms in the primitive cell, and ended within 0.03 Å of the higher symmetry of space group P-3m1."]}, "run_times": {"this_property": ["r²SCAN relaxation in a fixed cell, 5 runs (12 atoms, 150 k-points): from 11 s (4 steps) to 26 s (5 steps) on 16 vCPUs (Intel Xeon), summing to 79 s.", "r²SCAN single point with band energies, 3 runs (12 atoms, 36 k-points): from 22 s (bands at 20 k-points) to 31 s (bands at 41 k-points) on 4 vCPUs (Intel Xeon), summing to 76 s.", "Together these used 26 vCPU-minutes."]}}